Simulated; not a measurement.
{"formula": "CaCo2SbN", "space_group": "Cmcm", "property": "magnetocrystalline anisotropy and orbital moments", "method": {"name": "r²SCAN with spin–orbit coupling, in the projected form, by second variation, summed by tetrahedra, without the spins' canting", "program": "dft", "known_error": "On 20 ferromagnetic metals in our tests, given their measured structures and orders, it had the measured easy direction for 16 and the anisotropy constant within a factor of two for 10, but another order can reverse its sign. r²SCAN has no unique form for spins that can tilt. On 60 random magnets with small cells, in the DFT code but with smearing, older PAW data and coarser k-meshes, the spin–orbit part in its multicollinear form, which we trust less, differed from the projected form's by a median of 21%, and had the other sign for 6."}, "notes": ["The anisotropy is for 0 K, and includes the dipolar energy. We haven't tested the orbital moments against measurements.", "The remaining notes are on the crystal's structure and ground state.", "r²SCAN can give a metal moments that are too large, or that the real one lacks, and can choose the wrong order.", "r²SCAN puts the magnetic metals Cr, Fe and Co too low in energy beside many of their compounds, so this crystal's energy above the hull may be too high."], "structure": {"cell": {"a": 3.869, "b": 11.712, "c": 6.872}, "sites": [["Ca", "4c", 0, 0.4615, 0.25], ["Co", "8f", 0, 0.1437, 0.0587], ["Sb", "4c", 0, 0.7349, 0.25], ["N", "4a", 0, 0, 0]], "relaxed_in": "r²SCAN", "starting_structure": "a calculated one from the Alexandria database"}, "values": {"anisotropy_constant_MJ_per_m3": 0.6, "anisotropy_energy_meV_per_magnetic_atom": 0.15, "easy_axis": "c", "hard_axis": "a", "direction_is_clear_of_the_k_point_error": true, "orbital_moments_μB": {"spins along c": {"Co": 0.075}, "spins along b": {"Co": 0.047}}}, "ground_state": {"method": "r²SCAN", "program": "dft", "energy_above_hull_meV_per_atom": 36, "magnetic_order": "antiferromagnetic"}, "notes_on_the_results": {"notes": ["In the calculated order, spins are opposed in all of the Co–Co pairs at 2.63 Å and in all at 3.25 Å. The real crystal's pattern can be another.", "Spin–orbit coupling is added to the collinear state by second variation. In r²SCAN the spin moments within atomic spheres are Co ±1.12 μB.", "The easiest direction is c. Spins along b cost 0.145 meV per magnetic atom more, and along a, the hardest, 0.366. The barrier between the first two is K = 0.60 MJ/m³, to within about 0.04 from the k-points and how they are summed.", "In meV per magnetic atom, the energy along b less that along c is made of +0.127 from spin–orbit coupling in second variation with smearing, +0.020 from removing the smearing and −0.002 from the dipolar fields between the atoms (without a sample's shape). Half the change in each element's spin–orbit energy is Ca +0.002, Co +0.117, Sb +0.005, N +0.003. That splits what two elements cause together equally between them, and would add up to the first part if second order were exact.", "Orbital moments are means over a site's atoms, projected on orthogonalised (Löwdin) atomic orbitals, in second variation, and positive where parallel to the atom's spin.", "The dipolar part is summed over the spin density of the run without spin–orbit coupling. It leaves out each atom's field on itself, taking an atom to be all the points that lie nearest to it. With touching spheres as the atoms, it would be −0.001 meV per magnetic atom, in place of −0.002.", "In its projected form, r²SCAN sees the spin density only along the direction that is being tested, so a tilt of the spins away from that direction has no exchange field. Symmetry lets the spins cant when they lie along some of these directions. The projected form leaves out the energy of that canting, which can exceed the whole anisotropy, and reverse its sign.", "The finest k-mesh has 2,400 points. The directions' energies are summed on it by tetrahedra, which have no smearing but converge more slowly with the k-mesh. The density, the spin and orbital moments and the elements' shares have a Gaussian smearing of 0.1 eV. The PAW data and the cutoff, of 561 eV, are the defaults of the DFT code."]}, "run_times": {"this_property": ["r²SCAN single point (10 atoms, 300 k-points, spin-polarised): 46 s on 4 vCPUs (Intel Xeon).", "NumPy and SciPy, dipolar sum over the spin density: 6 s on 4 vCPUs (Intel Xeon).", "r²SCAN single point with force-theorem magnetic anisotropy, continued from the converged state (10 atoms, 300 k-points, 2,400-point k-mesh for the non-self-consistent bands, spin-polarised): 7.0 min on 4 vCPUs (Intel Xeon).", "Together these used 32 vCPU-minutes."]}}